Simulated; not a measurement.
{"formula": "YMgNi2", "space_group": "Amm2", "property": "orbital make-up of the electronic states", "method": {"name": "r²SCAN, with Löwdin's projections of the states", "program": "our DFT code", "known_error": "In our tests on 61 crystals, our DFT code and VASP agreed within 0.05 eV on a centre and 1 point on a share nine times in ten, but another choice of orbitals often changes a share by 10 to 60% of itself, and typically moves a centre by 0.1 eV, or by 0.3 for an early metal's d and 0.7 for a metal's p."}, "notes": ["Our DFT code projects the states on free atoms' orbitals, made orthogonal by Löwdin's method, and our own script averages over energy, so counts and shares are approximate.", "A shell's centre is the mean energy of the middle 80% of its filled states, over all its element's atoms, and its marks are the means around their 10% and 90% points. Its count includes its share of the bonds, so a formally empty shell has one too.", "Energies are from the Fermi level, and states are counted down to −12 eV, or −17 for Y 4d. A shell may have gaps between its marks, so its centre is a mean and needn't be a level. Weight in a distant band can pull a mark far out, and the centre too.", "Densities of states are of both spins, and are converged to about 5%, except beside narrow peaks and in dips. Those at the Fermi level are averaged over about 0.1 eV, so beside a steep edge they take in its tail.", "The rest of the states lies in shells that aren't named, such as most elements' outer s, or in no orbital, as between the atoms. Most metals' empty p shells aren't projected on, so their neighbours' counts and shares take in part of that weight.", "The d shell of Y is wide enough to take in part of the neighbours' states, so its weight in the filled states and at the Fermi level can be too high."], "values": {"filled_shells": {"Y 4d": {"electrons_per_atom": 2.4, "centre_eV": -2.14, "lower_mark_eV": -3.9, "upper_mark_eV": -0.5}, "Ni 3d": {"electrons_per_atom": 9.0, "centre_eV": -1.74, "lower_mark_eV": -2.8, "upper_mark_eV": -0.8}}, "states_at_the_fermi_level_per_eV_per_atom": 0.57, "mean_states_per_eV_per_atom_in_ranges_from_the_fermi_level": {"−1.5 to 0 eV": 1.58, "−0.3 to 0 eV": 0.68, "0 to 0.3 eV": 0.43, "0 to 1.5 eV": 0.55}, "shares_at_the_fermi_level_percent": {"Ni 3d": 47, "Y 4d": 21, "the rest": 33}, "states_at_the_fermi_level_per_eV_per_atom_of_its_element": {"Y 4d": 0.47, "Ni 3d": 0.54}}, "structure": {"cell": {"a": 3.828, "b": 3.806, "c": 9.768}, "sites": [["Y", "2a", 0, 0, 0], ["Mg", "2b", 0.5, 0, 0.2898], ["Ni", "2a", 0, 0, 0.7177], ["Ni", "2b", 0.5, 0, 0.5849]], "relaxed_in": "r²SCAN", "starting_structure": "a calculated one from the Alexandria database"}, "ground_state": {"method": "r²SCAN", "program": "our DFT code", "energy_above_hull_meV_per_atom": 76, "magnetic_order": "none"}, "notes_on_the_results": {"notes": ["Within 1.5 eV of the Fermi level the density of states, per eV and atom and averaged over about 0.1 eV, is highest (3.23) at −0.90 eV. It stays above half of that from −1.48 to −0.73 eV. Within 1.5 eV of the Fermi level it is lowest (0.41) at +0.35 eV."]}, "run_times": {"this_property": ["Our DFT code, r²SCAN single point with density of states (4 atoms, 900 k-points, 6,137-point k-mesh for the density of states): 20 s on 16 vCPUs (AMD EPYC)."]}}